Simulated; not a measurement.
{"formula": "Cs3GdO3", "space_group": "C2/m", "property": "altermagnetism and spin splitting", "method": {"name": "r²SCAN+rVV10", "program": "dft", "known_error": "Its classing of a given order agreed with a second analysis for all 137 antiferromagnets in our tests, so it is as sure as the calculated order and structure."}, "notes": ["These values belong to the calculated collinear order, which may well not be the real one, and another order would have others.", "The remaining notes are on the crystal's structure and ground state.", "The gap in r²SCAN+rVV10 is typically 20 to 30% too narrow, by our tests.", "r²SCAN+rVV10 can choose the wrong magnetic order, or give one to a crystal that really has none."], "values": {"is_altermagnet": false, "largest_spin_moment_within_a_sphere_μB": 6.77}, "structure": {"cell": {"a": 7.951, "b": 12.556, "c": 7.562, "beta": 100.7}, "sites": [["Cs", "4g", 0, 0.2062, 0], ["Cs", "4h", 0, 0.262, 0.5], ["Cs", "4i", 0.357, 0, 0.1472], ["Gd", "4i", 0.1757, 0, 0.6532], ["O", "4i", 0.1035, 0, 0.3544], ["O", "8j", 0.1955, 0.3608, 0.2303]], "relaxed_in": "r²SCAN+rVV10", "starting_structure": "a calculated one, made by putting other elements into a structure from the Materials Project or the Crystallography Open Database and relaxing it with the learned potential PET-OMat"}, "ground_state": {"method": "r²SCAN+rVV10", "program": "dft", "energy_above_hull_meV_per_atom": 52, "magnetic_order": "antiferromagnetic"}, "notes_on_the_results": {"notes": ["In the calculated order, spins are opposed in all of the Gd–Gd pairs at 3.28 Å. The real crystal's pattern can be another.", "It isn't an altermagnet, since an inversion takes one spin's atoms to the other's, which makes the two spins' bands the same at every k-point. None of the orders that were searched is one.", "The remaining notes are on the crystal's structure and ground state.", "Another structure of this formula, one built by analogy in space group P2_1/c, lies 14 meV per atom below the crystal."]}}